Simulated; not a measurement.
{"formula": "Cs6RuF12", "space_group": "R-3", "property": "magnetic ordering temperature, exchange couplings and magnons", "method": {"name": "r²SCAN linear response, with a classical Monte Carlo", "program": "The DFT code and UppASD 6.0.2", "known_error": "Our tests had too few crystals with such spins to give its error, but a weak ferromagnet's temperature can be over ten times too high."}, "notes": ["These values belong to the calculated collinear order, which may well not be the real one, and another order would have others.", "The spins are turned slightly, with all the electrons free to relax, and the energy is mapped on E = −Σ J e·e over pairs of unit vectors, so a positive J favours parallel spins.", "The response is on a k-mesh of 160 points, with 202 empty bands and a smearing of 0.1 eV.", "An element's sites are numbered as they come in the structure.", "The remaining notes are on the crystal's structure and ground state.", "Without a U, r²SCAN can turn an insulating oxide or halide with moments into a metal.", "r²SCAN can give a metal moments that are too large, or that the real one lacks, and can choose the wrong order."], "caution": "Some of these results are doubtful; see the notes after them.", "structure": {"cell": {"a": 12.709, "c": 11.61}, "sites": [["Cs", "18f", 0.026, 0.233, 0.648], ["Ru", "3a", 0, 0, 0], ["F", "18f", 0.0209, 0.1296, 0.9075], ["F", "18f", 0.0191, 0.2257, 0.3977]], "relaxed_in": "r²SCAN", "starting_structure": "a calculated one from the Alexandria database"}, "values": {"curie_temperature_K": null}, "ground_state": {"method": "r²SCAN", "program": "dft", "energy_above_hull_meV_per_atom": 54, "magnetic_order": "ferromagnetic", "kind_of_order_is_decided_in_this_method": false}, "notes_on_the_results": {"notes": ["An oxide or a halide without a gap is often a false metal, whose couplings can be far from the real crystal's.", "In this calculation it is a metal. Its spins are Ru 3.98 μB, with what they induce around them. The moments on F1 (0.12 μB) and F2 (0.15 μB) count as induced, and not as spins.", "No coupling reaches 0.01 meV, so its spins are as good as free, and there are no values.", "The remaining notes are on the crystal's structure and ground state.", "The magnetic order is undecided, since the lowest states are too close to rank with confidence.", "The Ru ions lie on a symmetry axis and, by a rough count from the net moment, may have their d level partly filled. Uniform strains that split it led to no clearly lower state, but no run started from a Jahn–Teller distortion that alternates from ion to ion. So r²SCAN could have missed a gap that needs such a distortion, or an order of the orbitals or charges.", "The ground state's Fermi level lies about 0.1 eV below a gap of about 0.9 eV, with 1 hole between them for every 19 atoms.", "The ground state leaves out spin–orbit coupling, which is strong on Ru, and can change or remove the moments, and with them the order and any gap."]}, "run_times": {"this_property": ["r²SCAN single point with exchange couplings (19 atoms, 160 k-points, spin-polarised): 11 min on 16 vCPUs (Intel Xeon)."]}}